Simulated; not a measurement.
{"formula": "Li4RhHfO6", "space_group": "C2", "property": "magnetic ground state among collinear orders", "method": {"name": "r²SCAN", "program": "dft", "known_error": "On insulators without a U in our tests, it told rightly whether a magnet has a net moment or is an antiferromagnet in 124 of 135, missed measured ordered moments by 0.4 μB on average, and gave an order to 9 of 22 that really have none. Its competing phases and elements may have used any of our builds. Put on one zero, their energies agreed within 0.13 meV per atom in nine of ten, but about one magnetic run in fifty ended in another state."}, "notes": ["The moments are spins alone, and a site's is that within a sphere whose radius is about 0.4 of its atom's shortest bond. That holds only a third to three quarters of a 4d or 5d ion's spin.", "A label such as O1 counts that element's sites, in the structure's order.", "The values with spin–orbit coupling rest on a further run, with no atom moved and the spins started along c. All the others leave it out.", "The magnetic orders were compared without spin–orbit coupling, which is strong on Rh, and can change which is lowest."], "caution": "Some of these results are doubtful; see the notes after them.", "values": {"magnetic_order": "ferromagnetic", "kind_of_order_is_decided_in_this_method": false, "net_moment_μB_per_formula_unit": 1.0, "magnetisation_T": 0.1, "site_moments_μB": {"Rh": 0.53, "O1": [0.08, 0.0], "O2": 0.08, "O3": [0.08, 0.0]}, "with_spin_orbit": {"sizes_of_spin_moments_μB": {"Rh": 0.52}, "net_spin_moment_μB_per_formula_unit": 0.99}, "without_it_on_the_same_k_points": {"sizes_of_spin_moments_μB": {"Rh": 0.53}, "net_spin_moment_μB_per_formula_unit": 1.0}, "list_of_orders_from_another_structure_or_filling": [{"order": "spins opposed in half of the Rh–Rh pairs at 5.16 Å and half at 5.18 Å", "energy_meV_per_magnetic_atom": -9.4}, {"order": "spins opposed in all of the Rh–Rh pairs at 5.16 Å and half at 5.18 Å", "energy_meV_per_magnetic_atom": -5.7}, {"order": "parallel spins", "energy_meV_per_magnetic_atom": 0}, {"order": "spins opposed in half of the Rh–Rh pairs at 5.16 Å and none at 5.18 Å", "energy_meV_per_magnetic_atom": 0.3}]}, "structure": {"cell": {"a": 5.163, "b": 8.975, "c": 5.158, "beta": 108.72}, "sites": [["Li", "2a", 0, 0, 0], ["Li", "2a", 0, 0.3132, 0], ["Li", "2a", 0, 0.6839, 0], ["Li", "2b", 0, 0.1611, 0.5], ["Rh", "2b", 0, 0.8281, 0.5], ["Hf", "2b", 0, 0.4981, 0.5], ["O", "4c", 0.2338, 0.6658, 0.7428], ["O", "4c", 0.2429, 0.8326, 0.2668], ["O", "4c", 0.2423, 0.9863, 0.7355]], "relaxed_in": "r²SCAN", "starting_structure": "a calculated one from the Open Quantum Materials Database"}, "ground_state": {"method": "r²SCAN", "program": "dft", "energy_above_hull_meV_per_atom": 29}, "notes_on_the_results": {"notes": ["By their coarse meshes of k-points, the list's energies can be several meV off.", "The runs in the list of orders had another structure, spin state or filling of the orbitals than the ground state, so their energies don't measure the coupling of its spins.", "The magnetic order is undecided, since an order that lay near or below parallel spins in rougher runs has no final run on this structure. The values are for the lowest that has one.", "This is the lowest state found from 11 collinear starts. The list's distances and energies, per Rh, are from rougher runs with fewer k-points, on the structure to which parallel spins first relaxed. With the two compared states relaxed and with the full k-points, the best other state lies 2.4 meV per Rh higher. The list leaves out further states, from +1.6 up.", "Parallel spins gain 55 meV per Rh by a distortion that changes the crystal's symmetry, to which an opposed order led.", "A distortion to a lower symmetry strains the crystal by up to 0.3% and shifts atoms by up to 0.04 Å, which is averaged out in the structure that is given. Before that averaging, Rh has 6 O at 1.99 to 2.08 Å.", "Another order, which lay 0.3 meV per Rh above parallel spins in the rougher runs, has no final run on this state's structure. So their lead may be smaller.", "Without a U, the gap in r²SCAN of a compound with moments on an open d shell can be several times too narrow."]}}